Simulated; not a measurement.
{"formula": "V2Ni3Si", "space_group": "R-3m", "property": "magnetic moments under pressure", "method": {"name": "r²SCAN, from cells of slightly less and more volume with the shape and atoms relaxed, at 0 K", "program": "dft", "known_error": "In our tests of r²SCAN on three strongly magnetic metals, the net moment's fall with pressure was within 12% of the measured one in two of them, but three times too small in YFe₂, and in 29 crystals whose d ln m/d ln V was 1 or more, another meta-GGA found no magnetic order in half, and typically differed by a factor of two in the rest."}, "notes": ["r²SCAN can give V, Cr or Mn moments that are too large, or that the real metal lacks, and may then make it far too soft. In one test, on ten metals in which a third or more of the atoms were of those elements and had at least 1 μB, three bulk moduli were 24 to 43% below the measured ones, and the rest within 18%.", "The remaining notes are on the crystal's structure and ground state.", "r²SCAN can give a metal moments that are too large, or that the real one lacks, and can choose the wrong order.", "r²SCAN's large moments on V made several metals' volumes over 5% too large in our tests."], "structure": {"cell": {"a": 4.692, "c": 11.091}, "sites": [["V", "6c", 0, 0, 0.3772], ["Ni", "9d", 0.5, 0, 0.5], ["Si", "3a", 0, 0, 0]], "relaxed_in": "r²SCAN", "starting_structure": "a calculated one from the Alexandria database"}, "values": {"log_moment_slope_with_log_volume": 2.0, "hydrostatic_bulk_modulus_GPa": 198}, "ground_state": {"method": "r²SCAN", "program": "dft", "energy_above_hull_meV_per_atom": 0, "magnetic_order": "antiferromagnetic"}, "notes_on_the_results": {"notes": ["With 2% less and more volume (steps of 0.02 in ln V), and the shape and atoms relaxed, in the same magnetic order, the pressure changes by +4.15 and −3.77 GPa, which is a bulk modulus of 198 GPa. Each 1% of volume changes a by 0.35% and c by 0.29%.", "The integral of the spin density's size, which is 0.75 μB per atom, changes by −4.06% when squeezed and by +3.93% when stretched, so d ln m/d ln V is 2.00."]}, "run_times": {"this_property": ["r²SCAN relaxation in a fixed cell, 5 runs (12 atoms, 784 k-points, spin-polarised): from 15 s (1 step) to 24 s (3 steps) on 16 vCPUs (AMD EPYC), summing to 1.7 min."]}}